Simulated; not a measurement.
{"material": "amorphous SiO₂/largely crystalline HfO₂ with an oxide layer of 50% Ce and 50% Li", "family": "dipole layers between amorphous silica and largely crystalline hafnia", "design": {"dopant": "Li", "codopant": "Ce", "share": 50}, "added_cations_1e14_per_cm2": {"Ce": 3.63, "Li": 3.63}, "method": "Learned potentials made this structure. NEP89 quenched the two films, and PET-MAD relaxed them, and then, with every mass set to 25 u, melted the middle of the stack at 5000 K, held it at 3200 K for 4.5 ps, cooled it to 1400 K in 9 ps and then to 100 K, and relaxed it. r²SCAN at 500 eV (PAW, Γ point, dipole correction) then relaxed it for up to 12 steps, towards 0.12 eV/Å. Atoms tagged 0 stayed where the potentials put them, and those tagged 2 moved as one body. The undoped stacks' and crystalline oxides' values were calculated beforehand in the DFT code, with the same PAW files. A threshold shift is the vacuum step of a blank, which is the same stack with a layer of HfO₂, less this stack's.", "check_against_measurements": "This method missed its check: for six elements, differences between mean shifts were 0.32 V off, where 0.25 was allowed and predicting no change gives 0.44. That supports a large change's direction, and not its size. The other quantities are unchecked. No measured shift was compared for Ce. No measured shift was compared for Li.", "limits": "There is no silicon channel, gate metal or fixed charge, and the layer was put at the interface by hand. The potentials have no explicit long-range electrostatics. PET-MAD's energies favour large dipoles more than r²SCAN's do, so it probably exaggerates differences between layers. The slab's free faces can set its gap. The melt's height is fixed by an assumed volume for each oxide, which the added thickness mostly repeats.", "note": "This is one small glass. Its step scatters from glass to glass by 0.6 to 1.2 V, depending on the layer, so only the mean of many is a prediction. A state's shares are as the DFT code divides it among the atoms, and another division would give other shares.", "zero_of_the_shifts": "The blank only adds HfO₂ to HfO₂, which should shift nothing, yet its vacuum step lies 0.26 ± 0.05 V from that of the stack with no layer, for an unknown cause. So the zero of these shifts is unsure by about that much, and those from the blank were mostly more negative than the measured ones.", "threshold_shift_of_all_cells_V": {"mean": -0.729, "standard_error": 0.064, "cells": 121, "mean_from_the_stack_with_no_layer": -0.467}, "left_out_of_the_mean_because": "the gap was under 0.2 eV", "r2SCAN": {"vacuum_step_hafnia_less_silica_eV": 0.271, "slab_gap_eV": 0.164, "highest_filled_state_shares": {"Si": 0.0, "O": 0.96, "Hf": 0.04, "Ce": 0.0, "Li": 0.0}, "lowest_empty_state_shares": {"Si": 0.0, "O": 0.03, "Hf": 0.0, "Ce": 0.97, "Li": 0.0}, "threshold_shift_V": -1.887, "largest_force_left_eV_per_angstrom": 0.101, "dopants": {"Ce": {"effective_coordination_number": 4.57, "oxygen_bond_angstrom": 2.211, "share_of_its_oxygens_on_Si": 0.42, "share_of_its_oxygens_on_Hf": 0.58}, "Li": {"effective_coordination_number": 3.42, "oxygen_bond_angstrom": 1.987, "share_of_its_oxygens_on_Si": 0.5, "share_of_its_oxygens_on_Hf": 0.57}}, "Si_O_Si_bridges": 42, "oxygens_on_one_Si": 12, "O_O_bonds": 0}, "structure_from_the_learned_potentials": {"cell_angstrom": [10.5, 10.5, 28.0], "elements": "Si O Si O O O O O O Si O O O O Si Si O Si O Si O O O O Si O Si Si O O Si O O Si Si Si O O O Si O Si O O O Si Si Si Si O O O O O O O O O O O Si Si O O Si O O Si O O O O Hf O O O O O O O O O O O Hf Hf Hf O Hf O O O O O Hf Hf O O Hf O Hf O O O Hf O O O O Hf Hf O O Hf O O O O Hf Hf O O Hf Hf O O Hf O O Hf O O O Hf Hf O O O Hf O Hf O Hf O Ce Li O Ce O O O Li Li Li O O O O Ce Ce O O", "tags": "111010101100101011100001100001100000100110101101111001101110001000011100111121222112111212221112212122221211222122212111211211122111122112212222111111111111111111", "positions_angstrom": [[2.475, 0.672, 12.896], [1.869, 2.559, 10.178], [2.759, 8.309, 11.474], [9.895, 1.526, 5.939], [4.686, 5.025, 13.431], [2.95, 8.216, 5.217], [2.906, 9.641, 12.388], [3.954, 6.67, 8.642], [6.795, 2.5, 12.384], [9.376, 2.21, 15.192], [7.539, 0.433, 5.171], [5.524, 9.154, 5.142], [1.198, 7.703, 11.57], [8.316, 4.594, 7.583], [10.07, 0.995, 11.61], [4.426, 3.384, 8.465], [2.18, 5.963, 13.842], [7.249, 4.473, 8.789], [7.944, 4.734, 11.992], [0.412, 2.685, 6.482], [1.203, 8.597, 7.128], [1.874, 0.763, 8.107], [1.94, 2.366, 6.066], [7.428, 5.84, 9.682], [8.274, 6.052, 11.07], [10.326, 4.081, 5.917], [7.068, 9.426, 5.612], [8.041, 10.284, 8.212], [0.317, 2.795, 8.111], [5.489, 8.564, 9.884], [3.149, 2.98, 11.082], [9.375, 7.399, 7.163], [2.1, 6.208, 6.711], [9.219, 7.242, 5.545], [4.06, 9.236, 5.872], [2.875, 1.327, 6.917], [3.667, 7.049, 11.957], [3.12, 4.274, 8.137], [8.546, 5.795, 5.22], [7.889, 3.154, 11.435], [2.344, 7.338, 17.631], [1.636, 7.568, 5.939], [7.797, 10.124, 9.763], [5.764, 4.244, 8.112], [7.588, 3.268, 9.835], [3.347, 5.622, 12.781], [8.265, 1.59, 6.048], [4.238, 8.249, 8.926], [0.55, 6.858, 10.308], [4.418, 3.06, 10.06], [9.322, 2.413, 11.64], [0.289, 7.352, 5.012], [3.415, 0.221, 5.873], [9.896, 5.887, 10.83], [2.955, 8.69, 9.898], [9.588, 9.929, 7.876], [8.062, 7.501, 11.728], [2.826, 4.436, 11.736], [9.229, 10.152, 12.007], [7.849, 1.303, 7.626], [10.303, 8.498, 7.926], [2.657, 5.803, 8.186], [1.518, 6.05, 9.326], [7.112, 9.356, 7.244], [8.732, 4.411, 6.039], [4.313, 8.902, 7.423], [8.168, 8.371, 5.011], [1.003, 1.719, 9.116], [6.221, 9.208, 13.499], [10.376, 8.096, 9.478], [4.19, 2.051, 7.562], [7.878, 3.098, 5.546], [8.482, 8.9, 17.367], [0.75, 3.058, 18.818], [0.768, 5.66, 19.291], [9.428, 7.058, 17.443], [0.778, 4.3, 22.988], [5.519, 1.641, 17.25], [4.279, 4.3, 22.988], [0.779, 9.549, 22.989], [9.531, 1.891, 20.979], [5.056, 2.404, 14.592], [2.653, 5.133, 16.397], [7.779, 9.548, 22.988], [2.392, 7.099, 15.664], [6.093, 8.088, 15.23], [6.034, 7.173, 18.848], [4.28, 9.549, 22.988], [0.947, 0.326, 15.943], [6.03, 9.866, 21.169], [6.028, 1.893, 20.979], [9.53, 9.866, 21.168], [7.333, 8.855, 18.984], [2.406, 0.818, 14.476], [2.586, 5.47, 18.41], [2.528, 8.398, 22.559], [4.276, 7.109, 22.926], [4.157, 0.651, 19.36], [9.53, 3.149, 22.561], [1.128, 8.838, 15.199], [4.28, 5.734, 21.458], [7.782, 4.3, 22.989], [7.782, 7.107, 22.929], [4.281, 1.859, 22.936], [9.385, 5.152, 18.658], [2.529, 4.618, 21.17], [4.16, 7.782, 15.302], [0.976, 0.935, 12.352], [9.53, 4.613, 21.166], [6.03, 3.149, 22.562], [9.53, 8.398, 22.56], [4.791, 8.681, 18.515], [0.78, 7.107, 22.933], [4.281, 0.487, 21.463], [2.524, 7.144, 20.975], [8.527, 3.3, 18.859], [0.78, 1.858, 22.934], [10.012, 10.161, 17.349], [8.56, 6.255, 15.735], [2.432, 1.875, 18.94], [2.531, 1.896, 20.98], [9.934, 0.754, 14.585], [9.815, 1.639, 18.661], [2.53, 3.151, 22.563], [0.871, 0.55, 19.392], [2.407, 1.239, 17.017], [7.139, 2.896, 17.405], [6.031, 4.616, 21.17], [6.03, 7.142, 20.977], [5.843, 10.418, 18.417], [7.692, 5.883, 19.356], [4.357, 5.978, 19.267], [7.737, 0.943, 18.563], [7.781, 0.484, 21.461], [0.779, 5.736, 21.459], [10.023, 6.553, 14.358], [6.844, 7.127, 16.947], [7.78, 1.857, 22.931], [0.781, 0.486, 21.462], [9.525, 3.537, 14.328], [7.782, 5.733, 21.459], [9.533, 7.142, 20.977], [6.03, 8.399, 22.559], [2.531, 9.87, 21.171], [3.879, 3.007, 16.201], [9.532, 9.588, 10.229], [5.851, 4.116, 16.422], [6.426, 3.965, 14.099], [7.767, 2.12, 15.638], [10.237, 2.104, 16.598], [3.447, 3.516, 18.304], [6.238, 0.869, 15.446], [0.296, 4.866, 13.845], [2.971, 8.453, 19.147], [8.601, 4.602, 16.812], [3.411, 1.794, 12.16], [6.532, 9.719, 16.502], [6.945, 6.264, 14.529], [6.704, 9.288, 11.529], [9.955, 8.579, 13.733], [8.449, 8.446, 15.277], [10.489, 0.795, 10.001]]}, "structure_after_r2SCAN": {"cell_angstrom": [10.5, 10.5, 28.0], "elements": "Si O Si O O O O O O Si O O O O Si Si O Si O Si O O O O Si O Si Si O O Si O O Si Si Si O O O Si O Si O O O Si Si Si Si O O O O O O O O O O O Si Si O O Si O O Si O O O O Hf O O O O O O O O O O O Hf Hf Hf O Hf O O O O O Hf Hf O O Hf O Hf O O O Hf O O O O Hf Hf O O Hf O O O O Hf Hf O O Hf Hf O O Hf O O Hf O O O Hf Hf O O O Hf O Hf O Hf O Ce Li O Ce O O O Li Li Li O O O O Ce Ce O O", "tags": "111010101100101011100001100001100000100110101101111001101110001000011100111121222112111212221112212122221211222122212111211211122111122112212222111111111111111111", "positions_angstrom": [[2.482, 0.642, 12.884], [1.88, 2.557, 10.166], [2.759, 8.275, 11.456], [9.895, 1.526, 5.939], [4.783, 5.02, 13.337], [2.95, 8.216, 5.217], [2.87, 9.599, 12.384], [3.954, 6.67, 8.642], [6.84, 2.417, 12.346], [9.497, 2.038, 15.128], [7.539, 0.433, 5.171], [5.524, 9.154, 5.142], [1.205, 7.664, 11.549], [8.316, 4.594, 7.583], [10.097, 0.965, 11.593], [4.426, 3.384, 8.465], [2.257, 5.898, 13.833], [7.246, 4.457, 8.782], [7.956, 4.678, 11.973], [0.412, 2.685, 6.482], [1.203, 8.597, 7.128], [1.874, 0.763, 8.107], [1.94, 2.366, 6.066], [7.408, 5.818, 9.683], [8.261, 6.008, 11.065], [10.326, 4.081, 5.917], [7.068, 9.426, 5.612], [8.041, 10.284, 8.212], [0.317, 2.795, 8.111], [5.508, 8.553, 9.87], [3.166, 2.946, 11.071], [9.375, 7.399, 7.163], [2.1, 6.208, 6.711], [9.219, 7.242, 5.545], [4.06, 9.236, 5.872], [2.875, 1.327, 6.917], [3.68, 7.018, 11.911], [3.12, 4.274, 8.137], [8.546, 5.795, 5.22], [7.908, 3.104, 11.397], [2.465, 7.236, 17.629], [1.636, 7.568, 5.939], [7.797, 10.136, 9.764], [5.764, 4.244, 8.112], [7.582, 3.239, 9.805], [3.406, 5.585, 12.747], [8.265, 1.59, 6.048], [4.246, 8.244, 8.924], [0.537, 6.834, 10.296], [4.436, 3.028, 10.05], [9.345, 2.376, 11.561], [0.289, 7.352, 5.012], [3.415, 0.221, 5.873], [9.879, 5.869, 10.809], [2.972, 8.698, 9.892], [9.588, 9.929, 7.876], [8.016, 7.452, 11.722], [2.853, 4.4, 11.721], [9.273, 10.113, 11.991], [7.849, 1.303, 7.626], [10.303, 8.498, 7.926], [2.657, 5.803, 8.186], [1.51, 6.036, 9.315], [7.112, 9.356, 7.244], [8.732, 4.411, 6.039], [4.313, 8.902, 7.423], [8.168, 8.371, 5.011], [1.009, 1.718, 9.115], [6.295, 9.141, 13.475], [10.368, 8.081, 9.474], [4.19, 2.051, 7.562], [7.878, 3.098, 5.546], [8.571, 8.841, 17.368], [0.862, 2.993, 18.736], [0.86, 5.599, 19.272], [9.521, 6.985, 17.412], [0.89, 4.272, 22.979], [5.626, 1.57, 17.194], [4.391, 4.272, 22.98], [0.891, 9.521, 22.98], [9.643, 1.862, 20.97], [5.103, 2.347, 14.532], [2.711, 5.025, 16.392], [7.891, 9.52, 22.979], [2.499, 6.98, 15.68], [6.179, 7.998, 15.23], [6.132, 7.108, 18.86], [4.392, 9.52, 22.98], [1.072, 0.216, 16.001], [6.142, 9.838, 21.16], [6.14, 1.865, 20.97], [9.642, 9.837, 21.159], [7.424, 8.812, 18.967], [2.441, 0.763, 14.465], [2.678, 5.369, 18.42], [2.64, 8.37, 22.55], [4.388, 7.08, 22.917], [4.276, 0.61, 19.337], [9.642, 3.121, 22.552], [1.23, 8.726, 15.188], [4.392, 5.705, 21.45], [7.893, 4.271, 22.98], [7.894, 7.079, 22.92], [4.393, 1.831, 22.927], [9.487, 5.097, 18.641], [2.641, 4.59, 21.161], [4.264, 7.652, 15.294], [0.99, 0.951, 12.355], [9.642, 4.585, 21.157], [6.142, 3.12, 22.553], [9.642, 8.37, 22.551], [4.894, 8.617, 18.493], [0.891, 7.079, 22.924], [4.393, 0.458, 21.454], [2.636, 7.116, 20.966], [8.635, 3.239, 18.809], [0.892, 1.83, 22.926], [10.152, 10.029, 17.359], [8.636, 6.189, 15.742], [2.551, 1.781, 18.945], [2.643, 1.868, 20.972], [10.002, 0.516, 14.594], [9.931, 1.593, 18.678], [2.641, 3.122, 22.554], [0.984, 0.501, 19.382], [2.542, 1.11, 17.021], [7.276, 2.801, 17.342], [6.143, 4.588, 21.162], [6.142, 7.113, 20.968], [5.932, 10.348, 18.393], [7.797, 5.827, 19.328], [4.462, 5.913, 19.237], [7.857, 0.882, 18.452], [7.893, 0.455, 21.452], [0.891, 5.707, 21.45], [10.07, 6.507, 14.314], [6.955, 7.069, 16.929], [7.891, 1.829, 22.922], [0.893, 0.458, 21.453], [9.744, 3.317, 14.227], [7.894, 5.704, 21.45], [9.645, 7.113, 20.968], [6.141, 8.37, 22.55], [2.642, 9.842, 21.163], [3.968, 2.907, 16.213], [9.551, 9.583, 10.21], [5.963, 4.025, 16.337], [6.467, 3.896, 14.064], [7.882, 2.021, 15.558], [10.356, 1.956, 16.54], [3.559, 3.427, 18.289], [6.306, 0.806, 15.415], [0.403, 4.781, 13.845], [3.083, 8.323, 19.19], [8.705, 4.502, 16.738], [3.43, 1.736, 12.124], [6.612, 9.641, 16.465], [7.033, 6.206, 14.513], [6.736, 9.258, 11.519], [10.035, 8.58, 13.798], [8.533, 8.398, 15.257], [10.529, 0.752, 9.991]]}, "run_times": ["melt and quench of 2 cells with the learned potential PET-MAD, 64 runs (162 atoms): 2,129 to 5,358 s each on 4 vCPUs (AMD EPYC, Intel Xeon).", "r²SCAN relaxation, 128 runs (162 atoms): 332 to 5,263 s each on 16 vCPUs (AMD EPYC, Intel Xeon).", "HSE06 single point, 4 runs (162 atoms): 456 to 1,578 s each on 16 vCPUs (AMD EPYC, Intel Xeon)."]}